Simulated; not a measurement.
{"material": "amorphous Si₀.₉Nd₀.₁O₁.₉₅ on GaN", "family": "amorphous insulators on GaN and silicon carbide", "design": {"channel": "GaN", "host": "Si", "guest": "Nd", "share": 0.1, "nitrogen": 0}, "what": "one periodic stack of amorphous Si₀.₉Nd₀.₁O₁.₉₅ and GaN(0001), with two interfaces", "formula": "Ga120Nd4H18N120O87Si36", "method": "Quenched from the melt with the learned potential PET-MAD, and partly relaxed in r²SCAN (our DFT code) with the channel's inner planes held. The barriers use this stack's line-up, HSE06 edges for the channel, and dielectric-dependent PBE0 edges for the vibrating glass. The channel is two mirrored halves, whose backs are capped with hydrogen and face each other across a gap.", "check_against_measurements": {"summary": "Barriers for holes were compared with 18 photoemission values from three groups, mostly of simple oxides on GaN. A change of insulator within one group's values was 0.63 eV off, against 1.03 eV for predicting no change, but among the metal oxides alone it was hardly better than predicting no change. Barriers for electrons failed the same check (1.6 eV off, no better than no change), and oxynitrides, the interface's own dipole and the other properties are unchecked.", "properties": {"barrier for holes": {"bar": "missed, with an error in a change of 0.63 eV, where 0.5 was allowed and predicting no change gives 1.03", "least_change_taken_as_resolved": "0.65 eV"}}, "failed": {"barrier for electrons": "an error in a change of 1.63 eV, against a bar of 0.50 and 1.60 for predicting no change"}}, "known_limit": "Against 12 measured cases on GaN and SiC, ten of this method's conduction edges were within about 0.8 eV, as often high as low. MgO's was about 3 eV too low, and that of an oxide of Al and Ti 1.5 eV too high. So a change in the barrier for electrons between insulators was no better than predicting none. Where our DFT code holds a lanthanide's 4f shell in the core, it uses pslibrary's PAW files with an added f projector. That projector was set by agreement with VASP, so a repeat in VASP isn't wholly independent.", "caveats": ["The learned potential treated Nd as La. DFT has Nd with its 4f shell in the core, so the edges leave out any 4f levels.", "By our own rule, a cell is partly crystallised if its cations' strongest Bragg peak is over half a perfect crystal's. Glassy ones have 0.15 to 0.4 of it, and some lie between.", "The hybrid's gaps of these glasses can miss those of real films by about 2 eV either way. Silica's is 9.9 eV against a measured 8.9 (Afanas'ev and Stesmans, 2000), and MgO's barriers on GaN are 2.3 eV for holes and 0.1 for electrons, against a measured 1.2 and 2.8 (Supardan and colleagues, 2019)."], "against_photoemission": "This very pair wasn't compared. In the check's SiO₂ on GaN, the barrier for holes is within 0.1 eV of the median of 2 series of measurements (whose values span 1.2 eV). This design may miss by another amount.", "quench_ps": 13.8, "partly_crystallised": false, "strongest_bragg_peak_of_the_cations": 0.149, "barriers_ev": {"electrons": 3.43, "holes": 2.12}, "r2scan_gap_at_one_k_point_ev": 2.235, "largest_force_left_ev_angstrom": 0.063, "structure_from_learned_potential": {"lattice_angstrom": [[9.567, 5.524, 0.0], [-9.567, 5.524, 0.0], [0.0, 0.0, 47.464]], "sites_fractional": [["Ga", 0.9983, 0.494, 0.5918], ["Ga", 0.1681, 0.8308, 0.5901], ["Ga", 0.9991, 0.9951, 0.5874], ["Ga", 0.1671, 0.3364, 0.5937], ["Ga", 0.3338, 0.6657, 0.5873], ["Ga", 0.3294, 0.1576, 0.5938], ["Ga", 0.4974, 0.5025, 0.5921], ["Ga", 0.6655, 0.8317, 0.5899], ["Ga", 0.5022, 0.9977, 0.5902], ["Ga", 0.6649, 0.3271, 0.5915], ["Ga", 0.8298, 0.657, 0.5892], ["Ga", 0.8301, 0.1649, 0.5906], ["N", 0.1645, 0.6651, 0.5772], ["N", 0.3318, 0.9954, 0.5777], ["N", 0.1656, 0.1662, 0.5794], ["N", 0.3299, 0.497, 0.5767], ["N", 0.4992, 0.8313, 0.5757], ["N", 0.4941, 0.3304, 0.5803], ["N", 0.6675, 0.6643, 0.5771], ["N", 0.8345, 0.9972, 0.5778], ["N", 0.6651, 0.1634, 0.5753], ["N", 0.8327, 0.4918, 0.5769], ["N", 0.0013, 0.8297, 0.5778], ["N", 0.0007, 0.3294, 0.5781], ["Ga", 0.1658, 0.6661, 0.536], ["Ga", 0.3339, 0.9999, 0.5365], ["Ga", 0.168, 0.1685, 0.5371], ["Ga", 0.3328, 0.4988, 0.5362], ["Ga", 0.5001, 0.834, 0.5355], ["Ga", 0.4994, 0.333, 0.5378], ["Ga", 0.6661, 0.666, 0.5363], ["Ga", 0.8327, 0.0001, 0.5361], ["Ga", 0.6666, 0.1667, 0.5358], ["Ga", 0.8332, 0.4975, 0.5363], ["Ga", 0.0003, 0.8323, 0.5358], ["Ga", 0.0005, 0.3328, 0.5371], ["N", 0.0, 0.5, 0.5229], ["N", 0.1667, 0.8333, 0.5229], ["N", 0.0, 0.0, 0.5229], ["N", 0.1667, 0.3333, 0.5229], ["N", 0.3333, 0.6667, 0.5229], ["N", 0.3333, 0.1667, 0.5229], ["N", 0.5, 0.5, 0.5229], ["N", 0.6667, 0.8333, 0.5229], ["N", 0.5, 0.0, 0.5229], ["N", 0.6667, 0.3333, 0.5229], ["N", 0.8333, 0.6667, 0.5229], ["N", 0.8333, 0.1667, 0.5229], ["Ga", 0.0, 0.5, 0.4817], ["Ga", 0.1667, 0.8333, 0.4817], ["Ga", 0.0, 0.0, 0.4817], ["Ga", 0.1667, 0.3333, 0.4817], ["Ga", 0.3333, 0.6667, 0.4817], ["Ga", 0.3333, 0.1667, 0.4817], ["Ga", 0.5, 0.5, 0.4817], ["Ga", 0.6667, 0.8333, 0.4817], ["Ga", 0.5, 0.0, 0.4817], ["Ga", 0.6667, 0.3333, 0.4817], ["Ga", 0.8333, 0.6667, 0.4817], ["Ga", 0.8333, 0.1667, 0.4817], ["N", 0.1667, 0.6667, 0.4682], ["N", 0.3333, 1.0, 0.4682], ["N", 0.1667, 0.1667, 0.4682], ["N", 0.3333, 0.5, 0.4682], ["N", 0.5, 0.8333, 0.4682], ["N", 0.5, 0.3333, 0.4682], ["N", 0.6667, 0.6667, 0.4682], ["N", 0.8333, 1.0, 0.4682], ["N", 0.6667, 0.1667, 0.4682], ["N", 0.8333, 0.5, 0.4682], ["N", 0.0, 0.8333, 0.4682], ["N", 1.0, 0.3333, 0.4682], ["Ga", 0.1667, 0.6667, 0.427], ["Ga", 0.3333, 1.0, 0.427], ["Ga", 0.1667, 0.1667, 0.427], ["Ga", 0.3333, 0.5, 0.427], ["Ga", 0.5, 0.8333, 0.427], ["Ga", 0.5, 0.3333, 0.427], ["Ga", 0.6667, 0.6667, 0.427], ["Ga", 0.8333, 1.0, 0.427], ["Ga", 0.6667, 0.1667, 0.427], ["Ga", 0.8333, 0.5, 0.427], ["Ga", 0.0, 0.8333, 0.427], ["Ga", 1.0, 0.3333, 0.427], ["N", 0.0, 0.5, 0.4135], ["N", 0.1667, 0.8333, 0.4135], ["N", 0.0, 0.0, 0.4135], ["N", 0.1667, 0.3333, 0.4135], ["N", 0.3333, 0.6667, 0.4135], ["N", 0.3333, 0.1667, 0.4135], ["N", 0.5, 0.5, 0.4135], ["N", 0.6667, 0.8333, 0.4135], ["N", 0.5, 0.0, 0.4135], ["N", 0.6667, 0.3333, 0.4135], ["N", 0.8333, 0.6667, 0.4135], ["N", 0.8333, 0.1667, 0.4135], ["Ga", 0.0, 0.5, 0.3723], ["Ga", 0.1667, 0.8333, 0.3723], ["Ga", 0.0, 0.0, 0.3723], ["Ga", 0.1667, 0.3333, 0.3723], ["Ga", 0.3333, 0.6667, 0.3723], ["Ga", 0.3333, 0.1667, 0.3723], ["Ga", 0.5, 0.5, 0.3723], ["Ga", 0.6667, 0.8333, 0.3723], ["Ga", 0.5, 0.0, 0.3723], ["Ga", 0.6667, 0.3333, 0.3723], ["Ga", 0.8333, 0.6667, 0.3723], ["Ga", 0.8333, 0.1667, 0.3723], ["N", 0.1667, 0.6667, 0.3588], ["N", 0.3333, 1.0, 0.3588], ["N", 0.1667, 0.1667, 0.3588], ["N", 0.3333, 0.5, 0.3588], ["N", 0.5, 0.8333, 0.3588], ["N", 0.5, 0.3333, 0.3588], ["N", 0.6667, 0.6667, 0.3588], ["N", 0.8333, 1.0, 0.3588], ["N", 0.6667, 0.1667, 0.3588], ["N", 0.8333, 0.5, 0.3588], ["N", 0.0, 0.8333, 0.3588], ["N", 1.0, 0.3333, 0.3588], ["H", 0.3333, 1.0, 0.3373], ["H", 0.1667, 0.1667, 0.3373], ["H", 0.3333, 0.5, 0.3373], ["H", 0.5, 0.8333, 0.3373], ["H", 0.6667, 0.6667, 0.3373], ["H", 0.6667, 0.1667, 0.3373], ["H", 0.8333, 0.5, 0.3373], ["H", 0.0, 0.8333, 0.3373], ["H", 1.0, 0.3333, 0.3373], ["Ga", 0.0019, 0.5058, 0.9988], ["Ga", 0.1693, 0.8437, 0.9982], ["Ga", 0.9993, 0.9996, 0.002], ["Ga", 0.1616, 0.3283, 0.0022], ["Ga", 0.33, 0.6581, 0.9964], ["Ga", 0.3365, 0.1725, 0.9999], ["Ga", 0.5015, 0.5028, 0.9989], ["Ga", 0.6683, 0.8357, 0.006], ["Ga", 0.5014, 0.0078, 0.9997], ["Ga", 0.6752, 0.337, 0.9997], ["Ga", 0.8353, 0.6707, 0.001], ["Ga", 0.8342, 0.1661, 0.9993], ["N", 0.1719, 0.6741, 0.011], ["N", 0.3362, 0.0052, 0.0134], ["N", 0.1675, 0.1631, 0.0153], ["N", 0.3317, 0.4967, 0.0136], ["N", 0.4973, 0.8337, 0.0107], ["N", 0.509, 0.3391, 0.0123], ["N", 0.6668, 0.6688, 0.0144], ["N", 0.8338, 0.0026, 0.0147], ["N", 0.6694, 0.17, 0.014], ["N", 0.8349, 0.5028, 0.0136], ["N", 0.0019, 0.8325, 0.0146], ["N", 0.9966, 0.3359, 0.0131], ["Ga", 0.1675, 0.6681, 0.0533], ["Ga", 0.333, 0.0007, 0.0544], ["Ga", 0.1674, 0.1661, 0.0554], ["Ga", 0.3334, 0.4998, 0.0544], ["Ga", 0.4975, 0.833, 0.0543], ["Ga", 0.5016, 0.3342, 0.0541], ["Ga", 0.6667, 0.6654, 0.0555], ["Ga", 0.8349, 0.0019, 0.0558], ["Ga", 0.6672, 0.1675, 0.0547], ["Ga", 0.8335, 0.4998, 0.0546], ["Ga", 0.0009, 0.8328, 0.055], ["Ga", 0.9991, 0.3339, 0.0544], ["N", 0.0, 0.5, 0.0682], ["N", 0.1667, 0.8333, 0.0682], ["N", 0.0, 0.0, 0.0682], ["N", 0.1667, 0.3333, 0.0682], ["N", 0.3333, 0.6667, 0.0682], ["N", 0.3333, 0.1667, 0.0682], ["N", 0.5, 0.5, 0.0682], ["N", 0.6667, 0.8333, 0.0682], ["N", 0.5, 0.0, 0.0682], ["N", 0.6667, 0.3333, 0.0682], ["N", 0.8333, 0.6667, 0.0682], ["N", 0.8333, 0.1667, 0.0682], ["Ga", 0.0, 0.5, 0.1094], ["Ga", 0.1667, 0.8333, 0.1094], ["Ga", 0.0, 0.0, 0.1094], ["Ga", 0.1667, 0.3333, 0.1094], ["Ga", 0.3333, 0.6667, 0.1094], ["Ga", 0.3333, 0.1667, 0.1094], ["Ga", 0.5, 0.5, 0.1094], ["Ga", 0.6667, 0.8333, 0.1094], ["Ga", 0.5, 0.0, 0.1094], ["Ga", 0.6667, 0.3333, 0.1094], ["Ga", 0.8333, 0.6667, 0.1094], ["Ga", 0.8333, 0.1667, 0.1094], ["N", 0.1667, 0.6667, 0.1229], ["N", 0.3333, 1.0, 0.1229], ["N", 0.1667, 0.1667, 0.1229], ["N", 0.3333, 0.5, 0.1229], ["N", 0.5, 0.8333, 0.1229], ["N", 0.5, 0.3333, 0.1229], ["N", 0.6667, 0.6667, 0.1229], ["N", 0.8333, 1.0, 0.1229], ["N", 0.6667, 0.1667, 0.1229], ["N", 0.8333, 0.5, 0.1229], ["N", 0.0, 0.8333, 0.1229], ["N", 1.0, 0.3333, 0.1229], ["Ga", 0.1667, 0.6667, 0.1642], ["Ga", 0.3333, 1.0, 0.1642], ["Ga", 0.1667, 0.1667, 0.1642], ["Ga", 0.3333, 0.5, 0.1642], ["Ga", 0.5, 0.8333, 0.1642], ["Ga", 0.5, 0.3333, 0.1642], ["Ga", 0.6667, 0.6667, 0.1642], ["Ga", 0.8333, 1.0, 0.1642], ["Ga", 0.6667, 0.1667, 0.1642], ["Ga", 0.8333, 0.5, 0.1642], ["Ga", 0.0, 0.8333, 0.1642], ["Ga", 1.0, 0.3333, 0.1642], ["N", 0.0, 0.5, 0.1776], ["N", 0.1667, 0.8333, 0.1776], ["N", 0.0, 0.0, 0.1776], ["N", 0.1667, 0.3333, 0.1776], ["N", 0.3333, 0.6667, 0.1776], ["N", 0.3333, 0.1667, 0.1776], ["N", 0.5, 0.5, 0.1776], ["N", 0.6667, 0.8333, 0.1776], ["N", 0.5, 0.0, 0.1776], ["N", 0.6667, 0.3333, 0.1776], ["N", 0.8333, 0.6667, 0.1776], ["N", 0.8333, 0.1667, 0.1776], ["Ga", 0.0, 0.5, 0.2189], ["Ga", 0.1667, 0.8333, 0.2189], ["Ga", 0.0, 0.0, 0.2189], ["Ga", 0.1667, 0.3333, 0.2189], ["Ga", 0.3333, 0.6667, 0.2189], ["Ga", 0.3333, 0.1667, 0.2189], ["Ga", 0.5, 0.5, 0.2189], ["Ga", 0.6667, 0.8333, 0.2189], ["Ga", 0.5, 0.0, 0.2189], ["Ga", 0.6667, 0.3333, 0.2189], ["Ga", 0.8333, 0.6667, 0.2189], ["Ga", 0.8333, 0.1667, 0.2189], ["N", 0.1667, 0.6667, 0.2324], ["N", 0.3333, 1.0, 0.2324], ["N", 0.1667, 0.1667, 0.2324], ["N", 0.3333, 0.5, 0.2324], ["N", 0.5, 0.8333, 0.2324], ["N", 0.5, 0.3333, 0.2324], ["N", 0.6667, 0.6667, 0.2324], ["N", 0.8333, 1.0, 0.2324], ["N", 0.6667, 0.1667, 0.2324], ["N", 0.8333, 0.5, 0.2324], ["N", 0.0, 0.8333, 0.2324], ["N", 1.0, 0.3333, 0.2324], ["H", 0.3333, 1.0, 0.2539], ["H", 0.1667, 0.1667, 0.2539], ["H", 0.3333, 0.5, 0.2539], ["H", 0.5, 0.8333, 0.2539], ["H", 0.6667, 0.6667, 0.2539], ["H", 0.6667, 0.1667, 0.2539], ["H", 0.8333, 0.5, 0.2539], ["H", 0.0, 0.8333, 0.2539], ["H", 1.0, 0.3333, 0.2539], ["Si", 0.9331, 0.7633, 0.8224], ["O", 0.4048, 0.7273, 0.8556], ["O", 0.2115, 0.6297, 0.6756], ["Si", 0.0686, 0.945, 0.9453], ["O", 0.8218, 0.4217, 0.6871], ["O", 0.1869, 0.1381, 0.7247], ["O", 0.9304, 0.9399, 0.7028], ["O", 0.3415, 0.6884, 0.6286], ["O", 0.2285, 0.1186, 0.7796], ["Si", 0.0629, 0.3424, 0.7129], ["O", 0.4676, 0.636, 0.9129], ["O", 0.6727, 0.3662, 0.7643], ["Si", 0.4337, 0.8981, 0.7816], ["Si", 0.5738, 0.3047, 0.8598], ["Si", 0.7979, 0.9099, 0.7222], ["Si", 0.2241, 0.2475, 0.9471], ["O", 0.8388, 0.5454, 0.9186], ["O", 0.7267, 0.5322, 0.7229], ["O", 0.0888, 0.876, 0.7354], ["Nd", 0.7227, 0.2952, 0.803], ["Si", 0.5122, 0.6612, 0.7052], ["O", 0.9895, 0.5243, 0.9611], ["Si", 0.147, 0.0287, 0.6517], ["O", 0.0609, 0.5452, 0.8614], ["O", 0.3473, 0.2292, 0.9628], ["O", 0.6255, 0.6535, 0.8675], ["O", 0.5351, 0.9576, 0.7542], ["O", 0.2792, 0.8876, 0.8387], ["O", 0.132, 0.7596, 0.6369], ["O", 0.6413, 0.1271, 0.9149], ["O", 0.6899, 0.2099, 0.7247], ["O", 0.5471, 0.0026, 0.8543], ["O", 0.0567, 0.5055, 0.6285], ["Si", 0.873, 0.4404, 0.9377], ["O", 0.9707, 0.0764, 0.8744], ["O", 0.0983, 0.1407, 0.6584], ["O", 0.7616, 0.6784, 0.8197], ["O", 0.3706, 0.8766, 0.8962], ["O", 0.9755, 0.8427, 0.8534], ["Si", 0.5007, 0.6959, 0.6399], ["O", 0.4571, 0.1741, 0.8403], ["O", 0.81, 0.655, 0.9637], ["O", 0.8501, 0.6324, 0.6261], ["O", 0.1834, 0.9178, 0.9616], ["O", 0.1797, 0.36, 0.69], ["O", 0.9176, 0.2635, 0.6962], ["O", 0.5297, 0.3026, 0.7057], ["Si", 0.0697, 0.0189, 0.8633], ["O", 0.6322, 0.83, 0.6271], ["Si", 0.9343, 0.1291, 0.7636], ["Si", 0.4817, 0.8666, 0.8756], ["Si", 0.6787, 0.0766, 0.7406], ["O", 0.7358, 0.7288, 0.9161], ["O", 0.0035, 0.8958, 0.6384], ["O", 0.1887, 0.01, 0.8822], ["O", 0.4757, 0.5869, 0.8218], ["O", 0.9475, 0.4007, 0.8124], ["Si", 0.6591, 0.1523, 0.6385], ["O", 0.7917, 0.1425, 0.7675], ["O", 0.4882, 0.5551, 0.6281], ["O", 0.6627, 0.1501, 0.6725], ["Si", 0.2386, 0.6454, 0.7094], ["Si", 0.6689, 0.1497, 0.9481], ["O", 0.621, 0.8705, 0.8893], ["O", 0.1136, 0.2605, 0.9666], ["Si", 0.305, 0.1669, 0.749], ["O", 0.7782, 0.1139, 0.9627], ["O", 0.5078, 0.7102, 0.6734], ["Si", 0.2118, 0.3056, 0.6606], ["Si", 0.3972, 0.5466, 0.9414], ["Nd", 0.3903, 0.0975, 0.9161], ["Si", 0.2385, 0.8852, 0.7415], ["O", 0.9556, 0.9508, 0.9653], ["O", 0.0085, 0.1351, 0.7928], ["O", 0.0363, 0.2506, 0.7418], ["O", 0.9943, 0.8151, 0.9227], ["O", 0.5161, 0.0164, 0.6279], ["O", 0.6476, 0.5083, 0.67], ["O", 0.5122, 0.0632, 0.9622], ["Si", 0.09, 0.9818, 0.711], ["O", 0.6603, 0.2946, 0.6287], ["O", 0.4546, 0.7862, 0.7992], ["O", 0.5916, 0.4348, 0.8396], ["O", 0.436, 0.3238, 0.7511], ["O", 0.4681, 0.4995, 0.706], ["O", 0.3531, 0.0525, 0.7405], ["Si", 0.429, 0.0186, 0.8348], ["O", 0.3882, 0.671, 0.7209], ["O", 0.8007, 0.1551, 0.6278], ["O", 0.5142, 0.2905, 0.8908], ["O", 0.268, 0.0791, 0.6288], ["Si", 0.7709, 0.2614, 0.6941], ["O", 0.5129, 0.544, 0.9618], ["Si", 0.4984, 0.4015, 0.6848], ["O", 0.9995, 0.6599, 0.8206], ["Si", 0.0977, 0.058, 0.8013], ["O", 0.1526, 0.0988, 0.9294], ["O", 0.2038, 0.3718, 0.6313], ["O", 0.8719, 0.9674, 0.7529], ["Si", 0.8371, 0.6826, 0.9311], ["O", 0.1143, 0.5023, 0.7231], ["O", 0.3655, 0.3188, 0.6647], ["Si", 0.0568, 0.5431, 0.8276], ["Si", 0.3828, 0.6662, 0.8236], ["O", 0.7236, 0.3223, 0.9572], ["O", 0.2986, 0.3879, 0.9282], ["O", 0.167, 0.973, 0.6823], ["Si", 0.97, 0.7371, 0.6464], ["O", 0.2433, 0.7883, 0.7171], ["O", 0.2729, 0.8338, 0.7712], ["O", 0.9199, 0.6847, 0.6787], ["O", 0.7275, 0.0061, 0.7167], ["Nd", 0.1348, 0.7669, 0.8773], ["Si", 0.7804, 0.5412, 0.6901], ["Si", 0.5967, 0.3813, 0.7369], ["O", 0.907, 0.3491, 0.9167], ["Nd", 0.832, 0.1931, 0.8827], ["O", 0.1445, 0.0965, 0.8334], ["Si", 0.614, 0.7209, 0.8966], ["Si", 0.182, 0.6387, 0.6431], ["O", 0.3189, 0.6147, 0.9588], ["Si", 0.6119, 0.59, 0.8366], ["O", 0.7175, 0.2994, 0.8556], ["O", 0.2168, 0.5843, 0.8167], ["O", 0.0017, 0.8873, 0.799], ["O", 0.4889, 0.036, 0.8019], ["O", 0.6669, 0.7533, 0.7191]]}, "structure_after_r2scan": {"lattice_angstrom": [[9.567, 5.524, 0.0], [-9.567, 5.524, 0.0], [0.0, 0.0, 47.464]], "sites_fractional": [["Ga", 0.9993, 0.4955, 0.5925], ["Ga", 0.1677, 0.8325, 0.5907], ["Ga", 0.9994, 0.9969, 0.5875], ["Ga", 0.1678, 0.3374, 0.5939], ["Ga", 0.3337, 0.6671, 0.5881], ["Ga", 0.3279, 0.1578, 0.5942], ["Ga", 0.4972, 0.5038, 0.5926], ["Ga", 0.6654, 0.8326, 0.5901], ["Ga", 0.5025, 0.9992, 0.5904], ["Ga", 0.6646, 0.3285, 0.5916], ["Ga", 0.8301, 0.6578, 0.5898], ["Ga", 0.8305, 0.1666, 0.5907], ["N", 0.165, 0.6669, 0.5776], ["N", 0.3319, 0.997, 0.5779], ["N", 0.1656, 0.1673, 0.5793], ["N", 0.3302, 0.4989, 0.577], ["N", 0.4989, 0.8323, 0.576], ["N", 0.4933, 0.3314, 0.5805], ["N", 0.6679, 0.6651, 0.5774], ["N", 0.8342, 0.9985, 0.5779], ["N", 0.6652, 0.1649, 0.5754], ["N", 0.8335, 0.4931, 0.5772], ["N", 0.0008, 0.8308, 0.578], ["N", 0.0016, 0.3314, 0.5783], ["Ga", 0.166, 0.6664, 0.5363], ["Ga", 0.3339, 0.0001, 0.5367], ["Ga", 0.168, 0.1687, 0.5371], ["Ga", 0.3328, 0.4992, 0.5364], ["Ga", 0.4999, 0.834, 0.5357], ["Ga", 0.4991, 0.3331, 0.538], ["Ga", 0.6662, 0.666, 0.5365], ["Ga", 0.8326, 0.0003, 0.5362], ["Ga", 0.6665, 0.1668, 0.5358], ["Ga", 0.8333, 0.4977, 0.5366], ["Ga", 0.0002, 0.8323, 0.536], ["Ga", 0.0007, 0.3333, 0.5372], ["N", 0.0, 0.5, 0.5229], ["N", 0.1667, 0.8333, 0.5229], ["N", 0.0, 0.0, 0.5229], ["N", 0.1667, 0.3333, 0.5229], ["N", 0.3333, 0.6667, 0.5229], ["N", 0.3333, 0.1667, 0.5229], ["N", 0.5, 0.5, 0.5229], ["N", 0.6667, 0.8333, 0.5229], ["N", 0.5, 0.0, 0.5229], ["N", 0.6667, 0.3333, 0.5229], ["N", 0.8333, 0.6667, 0.5229], ["N", 0.8333, 0.1667, 0.5229], ["Ga", 0.0, 0.5, 0.4817], ["Ga", 0.1667, 0.8333, 0.4817], ["Ga", 0.0, 0.0, 0.4817], ["Ga", 0.1667, 0.3333, 0.4817], ["Ga", 0.3333, 0.6667, 0.4817], ["Ga", 0.3333, 0.1667, 0.4817], ["Ga", 0.5, 0.5, 0.4817], ["Ga", 0.6667, 0.8333, 0.4817], ["Ga", 0.5, 0.0, 0.4817], ["Ga", 0.6667, 0.3333, 0.4817], ["Ga", 0.8333, 0.6667, 0.4817], ["Ga", 0.8333, 0.1667, 0.4817], ["N", 0.1667, 0.6667, 0.4682], ["N", 0.3333, 1.0, 0.4682], ["N", 0.1667, 0.1667, 0.4682], ["N", 0.3333, 0.5, 0.4682], ["N", 0.5, 0.8333, 0.4682], ["N", 0.5, 0.3333, 0.4682], ["N", 0.6667, 0.6667, 0.4682], ["N", 0.8333, 1.0, 0.4682], ["N", 0.6667, 0.1667, 0.4682], ["N", 0.8333, 0.5, 0.4682], ["N", 0.0, 0.8333, 0.4682], ["N", 1.0, 0.3333, 0.4682], ["Ga", 0.1667, 0.6667, 0.427], ["Ga", 0.3333, 1.0, 0.427], ["Ga", 0.1667, 0.1667, 0.427], ["Ga", 0.3333, 0.5, 0.427], ["Ga", 0.5, 0.8333, 0.427], ["Ga", 0.5, 0.3333, 0.427], ["Ga", 0.6667, 0.6667, 0.427], ["Ga", 0.8333, 1.0, 0.427], ["Ga", 0.6667, 0.1667, 0.427], ["Ga", 0.8333, 0.5, 0.427], ["Ga", 0.0, 0.8333, 0.427], ["Ga", 1.0, 0.3333, 0.427], ["N", 0.0, 0.5, 0.4135], ["N", 0.1667, 0.8333, 0.4135], ["N", 0.0, 0.0, 0.4135], ["N", 0.1667, 0.3333, 0.4135], ["N", 0.3333, 0.6667, 0.4135], ["N", 0.3333, 0.1667, 0.4135], ["N", 0.5, 0.5, 0.4135], ["N", 0.6667, 0.8333, 0.4135], ["N", 0.5, 0.0, 0.4135], ["N", 0.6667, 0.3333, 0.4135], ["N", 0.8333, 0.6667, 0.4135], ["N", 0.8333, 0.1667, 0.4135], ["Ga", 0.0, 0.5, 0.3723], ["Ga", 0.1667, 0.8333, 0.3723], ["Ga", 0.0, 0.0, 0.3723], ["Ga", 0.1667, 0.3333, 0.3723], ["Ga", 0.3333, 0.6667, 0.3723], ["Ga", 0.3333, 0.1667, 0.3723], ["Ga", 0.5, 0.5, 0.3723], ["Ga", 0.6667, 0.8333, 0.3723], ["Ga", 0.5, 0.0, 0.3723], ["Ga", 0.6667, 0.3333, 0.3723], ["Ga", 0.8333, 0.6667, 0.3723], ["Ga", 0.8333, 0.1667, 0.3723], ["N", 0.1667, 0.6667, 0.3588], ["N", 0.3333, 1.0, 0.3588], ["N", 0.1667, 0.1667, 0.3588], ["N", 0.3333, 0.5, 0.3588], ["N", 0.5, 0.8333, 0.3588], ["N", 0.5, 0.3333, 0.3588], ["N", 0.6667, 0.6667, 0.3588], ["N", 0.8333, 1.0, 0.3588], ["N", 0.6667, 0.1667, 0.3588], ["N", 0.8333, 0.5, 0.3588], ["N", 0.0, 0.8333, 0.3588], ["N", 1.0, 0.3333, 0.3588], ["H", 0.3333, 1.0, 0.3373], ["H", 0.1667, 0.1667, 0.3373], ["H", 0.3333, 0.5, 0.3373], ["H", 0.5, 0.8333, 0.3373], ["H", 0.6667, 0.6667, 0.3373], ["H", 0.6667, 0.1667, 0.3373], ["H", 0.8333, 0.5, 0.3373], ["H", 0.0, 0.8333, 0.3373], ["H", 1.0, 0.3333, 0.3373], ["Ga", 0.001, 0.5046, 0.9984], ["Ga", 0.1685, 0.8433, 0.9985], ["Ga", 0.9989, 0.9989, 0.0017], ["Ga", 0.1609, 0.3273, 0.0021], ["Ga", 0.3296, 0.6575, 0.9963], ["Ga", 0.3364, 0.172, 0.9997], ["Ga", 0.5011, 0.5025, 0.999], ["Ga", 0.6685, 0.8357, 0.0052], ["Ga", 0.4998, 0.0074, 0.9999], ["Ga", 0.6746, 0.3366, 0.9996], ["Ga", 0.835, 0.6699, 0.0013], ["Ga", 0.832, 0.1645, 0.9995], ["N", 0.1711, 0.673, 0.0109], ["N", 0.335, 0.0048, 0.0137], ["N", 0.1673, 0.1626, 0.0151], ["N", 0.3311, 0.4962, 0.0136], ["N", 0.4971, 0.8333, 0.0107], ["N", 0.5083, 0.3387, 0.0124], ["N", 0.6665, 0.6687, 0.0143], ["N", 0.8339, 0.0021, 0.0147], ["N", 0.6683, 0.1696, 0.0142], ["N", 0.8349, 0.502, 0.0137], ["N", 0.0014, 0.8324, 0.0147], ["N", 0.9958, 0.3348, 0.013], ["Ga", 0.1673, 0.6679, 0.0531], ["Ga", 0.3328, 0.0007, 0.0545], ["Ga", 0.1673, 0.166, 0.0553], ["Ga", 0.3332, 0.4997, 0.0543], ["Ga", 0.4976, 0.833, 0.0541], ["Ga", 0.5016, 0.3341, 0.054], ["Ga", 0.6666, 0.6656, 0.0553], ["Ga", 0.8347, 0.0017, 0.0556], ["Ga", 0.6671, 0.1676, 0.0547], ["Ga", 0.8335, 0.4996, 0.0545], ["Ga", 0.0008, 0.833, 0.055], ["Ga", 0.999, 0.3339, 0.0542], ["N", 0.0, 0.5, 0.0682], ["N", 0.1667, 0.8333, 0.0682], ["N", 0.0, 0.0, 0.0682], ["N", 0.1667, 0.3333, 0.0682], ["N", 0.3333, 0.6667, 0.0682], ["N", 0.3333, 0.1667, 0.0682], ["N", 0.5, 0.5, 0.0682], ["N", 0.6667, 0.8333, 0.0682], ["N", 0.5, 0.0, 0.0682], ["N", 0.6667, 0.3333, 0.0682], ["N", 0.8333, 0.6667, 0.0682], ["N", 0.8333, 0.1667, 0.0682], ["Ga", 0.0, 0.5, 0.1094], ["Ga", 0.1667, 0.8333, 0.1094], ["Ga", 0.0, 0.0, 0.1094], ["Ga", 0.1667, 0.3333, 0.1094], ["Ga", 0.3333, 0.6667, 0.1094], ["Ga", 0.3333, 0.1667, 0.1094], ["Ga", 0.5, 0.5, 0.1094], ["Ga", 0.6667, 0.8333, 0.1094], ["Ga", 0.5, 0.0, 0.1094], ["Ga", 0.6667, 0.3333, 0.1094], ["Ga", 0.8333, 0.6667, 0.1094], ["Ga", 0.8333, 0.1667, 0.1094], ["N", 0.1667, 0.6667, 0.1229], ["N", 0.3333, 1.0, 0.1229], ["N", 0.1667, 0.1667, 0.1229], ["N", 0.3333, 0.5, 0.1229], ["N", 0.5, 0.8333, 0.1229], ["N", 0.5, 0.3333, 0.1229], ["N", 0.6667, 0.6667, 0.1229], ["N", 0.8333, 1.0, 0.1229], ["N", 0.6667, 0.1667, 0.1229], ["N", 0.8333, 0.5, 0.1229], ["N", 0.0, 0.8333, 0.1229], ["N", 1.0, 0.3333, 0.1229], ["Ga", 0.1667, 0.6667, 0.1642], ["Ga", 0.3333, 1.0, 0.1642], ["Ga", 0.1667, 0.1667, 0.1642], ["Ga", 0.3333, 0.5, 0.1642], ["Ga", 0.5, 0.8333, 0.1642], ["Ga", 0.5, 0.3333, 0.1642], ["Ga", 0.6667, 0.6667, 0.1642], ["Ga", 0.8333, 1.0, 0.1642], ["Ga", 0.6667, 0.1667, 0.1642], ["Ga", 0.8333, 0.5, 0.1642], ["Ga", 0.0, 0.8333, 0.1642], ["Ga", 1.0, 0.3333, 0.1642], ["N", 0.0, 0.5, 0.1776], ["N", 0.1667, 0.8333, 0.1776], ["N", 0.0, 0.0, 0.1776], ["N", 0.1667, 0.3333, 0.1776], ["N", 0.3333, 0.6667, 0.1776], ["N", 0.3333, 0.1667, 0.1776], ["N", 0.5, 0.5, 0.1776], ["N", 0.6667, 0.8333, 0.1776], ["N", 0.5, 0.0, 0.1776], ["N", 0.6667, 0.3333, 0.1776], ["N", 0.8333, 0.6667, 0.1776], ["N", 0.8333, 0.1667, 0.1776], ["Ga", 0.0, 0.5, 0.2189], ["Ga", 0.1667, 0.8333, 0.2189], ["Ga", 0.0, 0.0, 0.2189], ["Ga", 0.1667, 0.3333, 0.2189], ["Ga", 0.3333, 0.6667, 0.2189], ["Ga", 0.3333, 0.1667, 0.2189], ["Ga", 0.5, 0.5, 0.2189], ["Ga", 0.6667, 0.8333, 0.2189], ["Ga", 0.5, 0.0, 0.2189], ["Ga", 0.6667, 0.3333, 0.2189], ["Ga", 0.8333, 0.6667, 0.2189], ["Ga", 0.8333, 0.1667, 0.2189], ["N", 0.1667, 0.6667, 0.2324], ["N", 0.3333, 1.0, 0.2324], ["N", 0.1667, 0.1667, 0.2324], ["N", 0.3333, 0.5, 0.2324], ["N", 0.5, 0.8333, 0.2324], ["N", 0.5, 0.3333, 0.2324], ["N", 0.6667, 0.6667, 0.2324], ["N", 0.8333, 1.0, 0.2324], ["N", 0.6667, 0.1667, 0.2324], ["N", 0.8333, 0.5, 0.2324], ["N", 0.0, 0.8333, 0.2324], ["N", 1.0, 0.3333, 0.2324], ["H", 0.3333, 1.0, 0.2539], ["H", 0.1667, 0.1667, 0.2539], ["H", 0.3333, 0.5, 0.2539], ["H", 0.5, 0.8333, 0.2539], ["H", 0.6667, 0.6667, 0.2539], ["H", 0.6667, 0.1667, 0.2539], ["H", 0.8333, 0.5, 0.2539], ["H", 0.0, 0.8333, 0.2539], ["H", 1.0, 0.3333, 0.2539], ["Si", 0.9393, 0.7762, 0.8233], ["O", 0.4116, 0.7339, 0.8565], ["O", 0.2128, 0.6396, 0.6768], ["Si", 0.0678, 0.9434, 0.9452], ["O", 0.8193, 0.423, 0.6883], ["O", 0.1879, 0.143, 0.7259], ["O", 0.9314, 0.9417, 0.7048], ["O", 0.3424, 0.6915, 0.6295], ["O", 0.229, 0.1339, 0.7814], ["Si", 0.0627, 0.3468, 0.7137], ["O", 0.4678, 0.6344, 0.9128], ["O", 0.6668, 0.3594, 0.7654], ["Si", 0.4392, 0.9017, 0.7832], ["Si", 0.5846, 0.3102, 0.8606], ["Si", 0.7985, 0.9125, 0.724], ["Si", 0.2248, 0.2467, 0.9469], ["O", 0.8358, 0.542, 0.9188], ["O", 0.7241, 0.5335, 0.7245], ["O", 0.0912, 0.8823, 0.7376], ["Nd", 0.7297, 0.2953, 0.8036], ["Si", 0.513, 0.6657, 0.706], ["O", 0.9884, 0.5181, 0.9606], ["Si", 0.1431, 0.0285, 0.6531], ["O", 0.0659, 0.5592, 0.8612], ["O", 0.3479, 0.228, 0.9625], ["O", 0.6362, 0.667, 0.8684], ["O", 0.5348, 0.9586, 0.755], ["O", 0.2886, 0.8985, 0.8394], ["O", 0.13, 0.7611, 0.6378], ["O", 0.6311, 0.1199, 0.9156], ["O", 0.6862, 0.2094, 0.725], ["O", 0.552, 0.0094, 0.8568], ["O", 0.0608, 0.5095, 0.6291], ["Si", 0.8697, 0.4355, 0.9374], ["O", 0.9685, 0.0784, 0.8766], ["O", 0.0957, 0.1413, 0.6595], ["O", 0.7682, 0.6893, 0.8207], ["O", 0.3668, 0.8786, 0.8971], ["O", 0.9817, 0.8534, 0.8546], ["Si", 0.5025, 0.6992, 0.6406], ["O", 0.4689, 0.1848, 0.8398], ["O", 0.8164, 0.6553, 0.964], ["O", 0.8507, 0.6329, 0.6267], ["O", 0.181, 0.9164, 0.962], ["O", 0.1778, 0.3639, 0.6903], ["O", 0.9173, 0.2672, 0.697], ["O", 0.5262, 0.3042, 0.7073], ["Si", 0.0727, 0.0281, 0.8651], ["O", 0.6335, 0.8323, 0.6273], ["Si", 0.9337, 0.135, 0.7647], ["Si", 0.4812, 0.8695, 0.8772], ["Si", 0.6774, 0.0789, 0.7415], ["O", 0.7361, 0.7311, 0.918], ["O", 0.9991, 0.8947, 0.6403], ["O", 0.1951, 0.0205, 0.883], ["O", 0.4811, 0.5895, 0.8233], ["O", 0.9529, 0.4215, 0.8106], ["Si", 0.6601, 0.1559, 0.6388], ["O", 0.7903, 0.1479, 0.7685], ["O", 0.4884, 0.5579, 0.6285], ["O", 0.6634, 0.1537, 0.6728], ["Si", 0.2393, 0.6522, 0.7107], ["Si", 0.6633, 0.1471, 0.9485], ["O", 0.6206, 0.875, 0.8918], ["O", 0.1147, 0.26, 0.9665], ["Si", 0.3051, 0.1758, 0.7508], ["O", 0.7692, 0.107, 0.9633], ["O", 0.512, 0.7155, 0.674], ["Si", 0.21, 0.3061, 0.6614], ["Si", 0.3972, 0.5453, 0.9413], ["Nd", 0.3895, 0.098, 0.916], ["Si", 0.2413, 0.8925, 0.7442], ["O", 0.9543, 0.9496, 0.965], ["O", 0.0059, 0.1451, 0.7944], ["O", 0.0352, 0.2546, 0.7425], ["O", 0.9956, 0.8138, 0.9223], ["O", 0.5179, 0.019, 0.6281], ["O", 0.6451, 0.5083, 0.6714], ["O", 0.5067, 0.0646, 0.9627], ["Si", 0.0919, 0.9858, 0.7128], ["O", 0.6591, 0.2969, 0.6288], ["O", 0.4617, 0.789, 0.8001], ["O", 0.6075, 0.4463, 0.842], ["O", 0.4349, 0.3337, 0.7522], ["O", 0.465, 0.5032, 0.7065], ["O", 0.3539, 0.0604, 0.7434], ["Si", 0.4392, 0.0278, 0.8359], ["O", 0.3895, 0.6772, 0.7213], ["O", 0.8024, 0.1609, 0.6279], ["O", 0.5219, 0.29, 0.8914], ["O", 0.2597, 0.076, 0.629], ["Si", 0.7697, 0.2627, 0.6949], ["O", 0.5126, 0.5425, 0.9618], ["Si", 0.4955, 0.4026, 0.6863], ["O", 0.0134, 0.6806, 0.8212], ["Si", 0.0992, 0.0723, 0.8032], ["O", 0.1531, 0.0974, 0.9296], ["O", 0.2036, 0.3694, 0.6315], ["O", 0.8712, 0.9722, 0.7546], ["Si", 0.8385, 0.6813, 0.9313], ["O", 0.1149, 0.507, 0.7238], ["O", 0.3635, 0.3189, 0.6659], ["Si", 0.0635, 0.5576, 0.8275], ["Si", 0.3884, 0.6694, 0.8246], ["O", 0.7215, 0.32, 0.9574], ["O", 0.2984, 0.387, 0.9281], ["O", 0.167, 0.9764, 0.6837], ["Si", 0.9675, 0.7366, 0.6476], ["O", 0.2439, 0.7934, 0.7199], ["O", 0.2774, 0.8422, 0.7738], ["O", 0.917, 0.6844, 0.6798], ["O", 0.7301, 0.0099, 0.718], ["Nd", 0.1392, 0.7785, 0.8761], ["Si", 0.7776, 0.5418, 0.6917], ["Si", 0.5942, 0.3831, 0.7386], ["O", 0.8976, 0.3388, 0.917], ["Nd", 0.8165, 0.1777, 0.8838], ["O", 0.1451, 0.1106, 0.8353], ["Si", 0.6169, 0.7252, 0.8978], ["Si", 0.1835, 0.6434, 0.6442], ["O", 0.3197, 0.6141, 0.9588], ["Si", 0.6202, 0.5978, 0.8379], ["O", 0.7248, 0.2978, 0.8557], ["O", 0.223, 0.5911, 0.8174], ["O", 0.0048, 0.9023, 0.8004], ["O", 0.503, 0.0405, 0.8035], ["O", 0.6667, 0.7562, 0.7205]]}, "definitions": "The barrier for holes is the channel's valence edge less the insulator's, and that for electrons is the insulator's conduction edge less the channel's. By our own rule, the glass's valence edge passes over one filled level for every 20 anions, which in oxides usually puts it 0.2 to 0.7 eV under the highest, and with nitrogen can put it further. Its conduction edge passes over up to as many empty levels that are spread over fewer than ten atoms.", "run_times": ["r²SCAN and HSE06 on the channel's crystal in our DFT code (4 atoms): 11 s on 16 vCPUs (Intel Xeon).", "melt, quench and vibrations of the glass with PET-MAD, 6 runs (115 atoms): 2,037 to 2,309 s each on 4 vCPUs (AMD EPYC).", "r²SCAN relaxation of the glass in our DFT code, 6 runs (115 atoms): 289 to 580 s each on 16 vCPUs (Intel Xeon).", "levels of the glass in our DFT code, once with HSE06 and twice with dielectric-dependent PBE0, 6 runs (115 atoms): 316 to 948 s each on 16 vCPUs (Intel Xeon).", "melt and quench of the insulator on the channel with PET-MAD, 10 runs (295 atoms): 845 to 1,666 s each on 16 vCPUs (AMD EPYC, Intel Xeon).", "r²SCAN relaxation of the stack in our DFT code, 10 runs (385 atoms): 523 to 1,460 s each on 16 vCPUs (Intel Xeon)."]}